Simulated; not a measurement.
{"formula": "MgHfO3", "space_group": "R3c", "property": "Bader charges", "method": {"name": "r²SCAN, with Bader's analysis of the density", "program": "our DFT code", "known_error": "In our tests on over 100 crystals, our DFT code's and VASP's mean charges of an element differed by 0.01 e in the median, and by about 0.3 e at most, in perchlorates, where our DFT code's match a calculation with all the electrons."}, "notes": ["A Bader charge is not an oxidation state: in a salt it's usually smaller, and in an alloy it also counts how the atoms share the space.", "Our own script averages the atoms' charges, and gives any maximum of the density on a bond between two like atoms of a non-metal or metalloid to those atoms.", "The values leave out spin–orbit coupling.", "The remaining notes are on the crystal's structure and ground state.", "The gap in r²SCAN is typically 20 to 30% too narrow, by our tests."], "values": {"mean_charges_e": {"Mg": 1.76, "Hf": 2.71, "O": -1.49}, "mean_basin_volumes_Å3": {"Mg": 4.7, "Hf": 10.1, "O": 14.0}}, "structure": {"cell": {"a": 5.263, "c": 14.209}, "sites": [["Mg", "6a", 0, 0, 0], ["Hf", "6a", 0, 0, 0.2107], ["O", "18b", 0.0346, 0.3617, 0.2741]], "relaxed_in": "r²SCAN", "starting_structure": "a calculated one, made by putting other elements into a structure from the Materials Project or the Crystallography Open Database and relaxing it with the learned potential PET-OMat"}, "ground_state": {"method": "r²SCAN", "program": "our DFT code", "energy_above_hull_meV_per_atom": 32, "magnetic_order": "none"}, "run_times": {"this_property": ["Our DFT code, r²SCAN single point with Bader charges (10 atoms, 7×7×7 k-mesh): 13 s on 4 vCPUs (AMD EPYC)."]}}